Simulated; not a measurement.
{"formula": "La3AuGe3", "space_group": "Imm2", "property": "altermagnetism and spin splitting", "method": {"name": "r²SCAN", "program": "dft", "known_error": "Its classing of a given order agreed with a second analysis for all 137 antiferromagnets in our tests, so it is as sure as the calculated order and structure."}, "notes": ["In the calculated order, spins are parallel out to 6.17 Å, and opposed in all of the La1–La2 pairs at 7.05 Å and in none at 7.25 Å. An element's sites are numbered as they come in the structure. The real crystal's pattern can be another.", "The values leave out spin–orbit coupling."], "caution": "The crystal's structure or ground state is in some doubt; see the notes after the results.", "structure": {"cell": {"a": 4.277, "b": 4.449, "c": 19.156}, "sites": [["La", "2a", 0, 0, 0], ["La", "2a", 0, 0, 0.368], ["La", "2b", 0, 0.5, 0.6813], ["Au", "2b", 0, 0.5, 0.2494], ["Ge", "2a", 0, 0, 0.5385], ["Ge", "2a", 0, 0, 0.8278], ["Ge", "2b", 0, 0.5, 0.1187]], "relaxed_in": "r²SCAN", "starting_structure": "a calculated one from the Alexandria database"}, "values": {"is_altermagnet": false, "largest_spin_moment_within_a_sphere_μB": 0.18}, "ground_state": {"method": "r²SCAN", "program": "dft", "energy_above_hull_meV_per_atom": 46, "magnetic_order": "antiferromagnetic"}, "notes_on_the_results": {"notes": ["It isn't an altermagnet, since a translation takes one spin's atoms to the other's, which makes the two spins' bands the same at every k-point. None of the orders that were searched is one.", "The remaining notes are on the crystal's structure and ground state.", "Only some starts reach its moments, and DFT often gives such a metal moments that the real one lacks, so this one's may not be real."]}}